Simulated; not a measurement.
{"formula": "Rb5HCl4", "space_group": "Immm", "property": "band gap", "method": {"name": "HSE06, without phonons or spin–orbit coupling, but for the values that name the coupling", "program": "dft"}, "notes": ["Coordinates of k are in the reciprocal axes of the conventional cell."], "values": {"band_gap_eV": 4.44, "gap_type": "indirect", "valence_top_at": "zone-boundary point k = (0.5, 0.5, 0)", "conduction_bottom_at": "zone-boundary point k = (0, 0, 1)", "least_direct_gap_eV": 4.9, "least_direct_gap_at": "zone-boundary point k = (0, 0, 1)", "band_gap_with_spin_orbit_eV": 4.44}, "structure": {"cell": {"a": 4.548, "b": 6.491, "c": 22.847}, "sites": [["Rb", "2a", 0, 0, 0], ["Rb", "4i", 0, 0, 0.2022], ["Rb", "4i", 0, 0, 0.4088], ["H", "2d", 0.5, 0, 0.5], ["Cl", "4j", 0.5, 0, 0.0999], ["Cl", "4j", 0.5, 0, 0.3048]], "relaxed_in": "r²SCAN+rVV10", "starting_structure": "a calculated one from the Alexandria database"}, "ground_state": {"method": "r²SCAN+rVV10", "program": "dft", "energy_above_hull_meV_per_atom": 13, "band_gap_eV": 3.78, "magnetic_order": "none"}, "notes_on_the_results": {"notes": ["Spin–orbit coupling doesn't change the gap in r²SCAN on this structure, and so is taken not to change HSE06's."], "on_the_method": {"known_error": "In our tests on ten ionic halides to which it gave 4 to 6 eV, HSE06 was 1.1 to 2.6 eV narrower than the measured band gap."}}, "run_times": {"this_property": ["HSE06 single point with band energies (10 atoms, 15 k-points, bands at 6 k-points): 15 s on 16 vCPUs (Intel Xeon).", "r²SCAN single point, 2 runs (10 atoms): 6 s (25 k-points) and 18 s (120 k-points) on 4 vCPUs (Intel Xeon).", "r²SCAN single point with band energies, 2 runs (10 atoms, 25 k-points): 14 s (bands at 18 k-points) and 26 s (bands at 52 k-points) on 4 vCPUs (Intel Xeon).", "r²SCAN+SOC single point with band energies (10 atoms, 25 k-points, with a search for the band edges over many further k-points): 6 s on 16 vCPUs (AMD EPYC).", "Together these used 9.9 vCPU-minutes.", "Of these, the runs added for a study of the band edges with spin–orbit coupling (methods run: r²SCAN, r²SCAN+SOC) used 5.9 vCPU-minutes.", "A calculation may also rest on runs that weren't added for it."]}}